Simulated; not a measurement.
{"formula": "YRh3Zn2", "space_group": "P6/mmm", "property": "Bader charges", "method": {"name": "r²SCAN, with Bader's analysis of the density", "program": "our DFT code", "known_error": "In our tests on over 100 crystals, our DFT code's and VASP's mean charges of an element differed by 0.01 e in the median, and by about 0.3 e at most, in perchlorates, where our DFT code's match a calculation with all the electrons."}, "notes": ["A Bader charge is not an oxidation state: in a salt it's usually smaller, and in an alloy it also counts how the atoms share the space.", "Our own script averages the atoms' charges, and gives any maximum of the density on a bond between two like atoms of a non-metal or metalloid to those atoms.", "Electrons between the atoms, as in an electride, count as an atom's unless the density has a maximum there."], "structure": {"cell": {"a": 5.392, "c": 3.944}, "sites": [["Y", "1a", 0, 0, 0], ["Rh", "3g", 0.5, 0, 0.5], ["Zn", "2c", "1/3", "2/3", 0]], "relaxed_in": "r²SCAN", "starting_structure": "a calculated one from the Alexandria database"}, "values": {"mean_charges_e": {"Y": 1.84, "Rh": -0.72, "Zn": 0.17}, "mean_basin_volumes_Å3": {"Y": 15.8, "Rh": 19.4, "Zn": 12.6}}, "ground_state": {"method": "r²SCAN", "program": "our DFT code", "energy_above_hull_meV_per_atom": 74, "magnetic_order": "none"}, "run_times": {"this_property": ["Our DFT code, r²SCAN single point with Bader charges (6 atoms, 1,053 k-points): 15 s on 4 vCPUs (AMD EPYC)."]}}